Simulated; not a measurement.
{"formula": "MgHgZnF6", "space_group": "P-31c", "property": "electric field gradients and quadrupole couplings", "method": {"name": "r²SCAN", "program": "dft", "known_error": "These runs use's own PAW data, which differ from the ground state's."}, "notes": ["The gradients are for atoms at rest. Vzz is the tensor's principal value of largest size. A coupling is the size of eQVzz/h, for the isotope's tabulated quadrupole moment Q (Stone, IAEA, INDC(NDS)-0833, 2021).", "Spin–orbit coupling is left out, which can move the gradients at and beside Hg. In our tests it moved some heavy elements' by next to nothing, and Bi's in Bi₂Se₃ by over half.", "We haven't compared a gradient at Hg with measurement, so the known error doesn't cover it.", "The remaining notes are on the crystal's structure and ground state.", "The gap of a halide in r²SCAN is typically 25 to 35% too narrow, by our tests."], "caution": "Some of these results are doubtful; see the notes after them.", "structure": {"cell": {"a": 5.272, "c": 9.667}, "sites": [["Mg", "2c", "1/3", "2/3", 0.25], ["Hg", "2b", 0, 0, 0], ["Zn", "2d", "2/3", "1/3", 0.25], ["F", "12i", 0.0061, 0.3625, 0.139]], "relaxed_in": "r²SCAN", "starting_structure": "a calculated one from the Alexandria database"}, "values": {"sites": {"Mg": {"Vzz_1e21_V_per_m2": 0.43, "asymmetry": 0.0, "isotope": "25Mg", "quadrupole_coupling_size_MHz": 2.05, "highest_NQR_line_MHz": 0.614}, "Hg": {"Vzz_1e21_V_per_m2": -0.62, "asymmetry": 0.0, "Vzz_axis": "along c", "isotope": "201Hg", "quadrupole_coupling_size_MHz": 5.77, "highest_NQR_line_MHz": 2.88}, "Zn": {"Vzz_1e21_V_per_m2": 1.65, "asymmetry": 0.0, "isotope": "67Zn", "quadrupole_coupling_size_MHz": 4.88, "highest_NQR_line_MHz": 1.46}, "F": {"Vzz_1e21_V_per_m2": -6.94, "asymmetry": 0.93}}}, "ground_state": {"method": "r²SCAN", "program": "dft", "energy_above_hull_meV_per_atom": 29, "magnetic_order": "none"}, "notes_on_the_results": {"notes": ["Where the asymmetry is near 1, Vzz's sign and axis say little."]}, "run_times": {"this_property": ["r²SCAN single point with electric field gradients (18 atoms, 196 k-points): 14 s on 4 vCPUs (Intel Xeon)."]}}